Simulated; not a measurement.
{"formula": "GaBrF", "space_group": "P-1", "property": "effective masses", "method": {"name": "r²SCAN+rVV10 without spin–orbit coupling or phonons, as the bare bands' conductivity masses, averaged over each edge's carriers at 300 K", "program": "The DFT code and BoltzTraP2 26.3.1", "known_error": "In our tests against HSE06 with spin–orbit coupling, r²SCAN's mean masses were 8% off for the electrons of 12 semiconductors and 13% off for the holes of nine, which were mostly too light."}, "notes": ["A carrier's mass is the harmonic mean over directions.", "The distance to the next band is the least at one k-point, among the states within 0.1 eV of the edge.", "Coordinates of k are in the reciprocal axes of the conventional cell.", "The remaining notes are on the crystal's structure and ground state.", "The gap of a halide in r²SCAN+rVV10 is typically 25 to 35% too narrow, by our tests."], "values": {"electron_mass_mₑ": 0.89, "electron_masses_by_direction_mₑ": {"at 8° from [011]": 0.43, "at 15° from the normal to the bc plane": 1.3, "at 14° from [01−1]": 3.4}, "electron_mass_within_layers_mₑ": 0.76, "electron_density_of_states_mass_mₑ": 1.8, "effective_density_of_conduction_states_at_300_K_per_cm3": 6.2e+19, "conduction_bottom_at": "near k = (0.44, 0.13, 0.33)", "distance_to_the_next_conduction_band_eV": 1.53, "hole_mass_mₑ": 2.3, "hole_masses_by_direction_mₑ": {"at 6° from b": 0.89, "at 7° from [10−1]": 8.6, "at 18° from [1−11]": 13}, "hole_mass_within_layers_mₑ": 1.7, "hole_density_of_states_mass_mₑ": 6.3, "effective_density_of_valence_states_at_300_K_per_cm3": 4e+20, "valence_top_at": "near k = (0.53, 0.48, 0.17)", "distance_to_the_next_valence_band_eV": 0.43}, "structure": {"cell": {"a": 4.646, "b": 5.468, "c": 5.987, "alpha": 62.26, "beta": 79.29, "gamma": 71.84}, "sites": [["Ga", "2i", 0.1601, 0.1213, 0.0251], ["Br", "2i", 0.1548, 0.323, 0.3007], ["F", "2i", 0.491, 0.2097, 0.7974]], "relaxed_in": "r²SCAN+rVV10", "starting_structure": "a calculated one from the Alexandria database"}, "ground_state": {"method": "r²SCAN+rVV10", "program": "dft", "energy_above_hull_meV_per_atom": 61, "magnetic_order": "none"}, "run_times": {"this_property": ["r²SCAN+rVV10 single point with band energies, 5 runs (6 atoms, 80 k-points): from 4 s (bands at 320 k-points) to 13 s (bands at 218 k-points) on 16 vCPUs, summing to 36 s.", "r²SCAN+rVV10 single point with band energies (6 atoms, 80 k-points, bands at 2 k-points): 8 s on 4 vCPUs (Intel Xeon).", "BoltzTraP2, band interpolation and Boltzmann transport (6 atoms, 2 bands, 738 irreducible k-points): 14 s on 4 vCPUs (AMD EPYC).", "Together these used 11 vCPU-minutes."]}}